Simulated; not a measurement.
{"formula": "AgCrF6", "space_group": "P-1", "property": "orbital make-up of the electronic states", "method": {"name": "r²SCAN+U (U = 1 eV on Cr), with Löwdin's projections of the states", "program": "our DFT code", "known_error": "In our tests on eleven compounds of Cr to Ni, VASP's U, which acts on other orbitals than our DFT code's, gave the d states 1 to 9 points more of the valence edge, in one made the lowest empty state another band's, and moved the d states' centre up by up to 0.4 eV and the anion's p down by up to 0.6 in the five where those were compared, while another choice of orbitals often changes a share by 10 to 60% of itself."}, "notes": ["Our DFT code projects the states on free atoms' orbitals, made orthogonal by Löwdin's method, and our own script averages over energy, so counts and shares are approximate.", "A shell's centre is the mean energy of the middle 80% of its filled states, over all its element's atoms, and its marks are the means around their 10% and 90% points. Its count includes its share of the bonds, so a formally empty shell has one too.", "What a shell has below the lowest energy that is counted, as in the 2s bands of N, O and F, is left out, so its count can be short.", "Energies are from the valence-band top, and states are counted down to −12 eV. A shell may have gaps between its marks, so its centre is a mean and needn't be a level. Weight in a distant band can pull a mark far out, and the centre too.", "The U lowers the filled states of the shell that it acts on and raises the empty ones, so these figures depend on its size.", "The shares of the highest filled and the lowest empty state are means over any states that are degenerate with them. Those within 0.3 eV can differ, since a flatter band nearby can outweigh that state.", "The rest of the states lies in shells that aren't named, such as most elements' outer s, or in no orbital, as between the atoms. Most metals' empty p shells aren't projected on, so their neighbours' counts and shares take in part of that weight.", "The remaining notes are on the crystal's structure and ground state.", "r²SCAN+U can choose the wrong magnetic order, or give one to a crystal that really has none.", "With a U, an order of the d orbitals can distort a crystal far more than it really does."], "caution": "The crystal's structure or ground state is in some doubt; see the notes after the results.", "structure": {"cell": {"a": 4.902, "b": 5.03, "c": 5.399, "alpha": 113.91, "beta": 91.47, "gamma": 118.26}, "sites": [["Ag", "1a", 0, 0, 0], ["Cr", "1f", 0.5, 0, 0.5], ["F", "2i", 0.1423, 0.5944, 0.287], ["F", "2i", 0.2708, 0.1432, 0.7192], ["F", "2i", 0.4288, 0.1643, 0.2654]], "relaxed_in": "r²SCAN+U (U = 1 eV on Cr)", "starting_structure": "a guess, made by putting other elements into a structure that a learned potential had relaxed, and scaling its cell"}, "values": {"filled_shells": {"Ag 4d": {"electrons_per_atom": 9.3, "centre_eV": -2.25, "lower_mark_eV": -5.0, "upper_mark_eV": -0.7}, "Cr 3d": {"electrons_per_atom": 3.7, "centre_eV": -3.47, "lower_mark_eV": -5.6, "upper_mark_eV": -0.2}, "F 2p": {"electrons_per_atom": 5.5, "centre_eV": -3.4, "lower_mark_eV": -5.3, "upper_mark_eV": -1.5}}, "shares_within_0.3_eV_of_the_valence_band_top_percent": {"F 2p": 40, "Cr 3d": 40, "Ag 4d": 16, "the rest": 4}, "shares_within_0.3_eV_of_the_conduction_band_bottom_percent": {"Ag 4d": 47, "F 2p": 33, "Cr 3d": 17, "the rest": 4}, "shares_of_the_highest_filled_state_percent": {"F 2p": 40, "Cr 3d": 38, "Ag 4d": 17, "the rest": 4}, "shares_of_the_lowest_empty_state_percent": {"Ag 4d": 42, "F 2p": 30, "Cr 3d": 24, "the rest": 4}, "other_spins_edge_below_the_valence_band_top_eV": 0.4, "other_spins_edge_above_the_conduction_band_bottom_eV": 1.8, "top_and_bottom_have_opposite_spins": false}, "ground_state": {"method": "r²SCAN+U", "program": "our DFT code", "energy_above_hull_meV_per_atom": 0, "magnetic_order": "ferrimagnetic"}, "notes_on_the_results": {"notes": ["The remaining notes are on the crystal's structure and ground state.", "The crystal's relaxation began in space group R-3 with 8 atoms in the primitive cell, and didn't keep that symmetry.", "The electrons with a U may settle in several states, and this is the lowest that a search found in this cell.", "The crystal has moments on Ag, which has no U, and in our tests on such compounds the gap in r²SCAN+U was typically a third of HSE06's."]}, "run_times": {"this_property": ["Our DFT code, r²SCAN+U single point with density of states (32 atoms, 72 k-points, 462-point k-mesh for the density of states, spin-polarised): 3.9 min on 16 vCPUs (AMD EPYC)."]}}